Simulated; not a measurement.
{"formula": "SrAg2ZnSn", "space_group": "Imm2", "property": "Mössbauer parameters", "of": {"nucleus": "119Sn"}, "method": {"name": "r²SCAN", "program": "dft", "known_error": "In our tests its isomer shifts missed 27 measured ones by 0.12 mm/s on average, and its splittings were typically a quarter off, and too large for tin(II)."}, "notes": ["The parameters are for atoms at rest. Velocities are for the γ ray of 23.87 keV. The splitting has the sign of eQVzz, for the excited level's tabulated quadrupole moment Q of −132 mb (Stone, IAEA, INDC(NDS)-0833, 2021).", "The isomer shift is against CaSnO₃ or SnO₂, from the density at the nucleus by a straight line that is fitted to the measured shifts of 27 sites. How well it ranks similar crystals hasn't been tested.", "Spin–orbit coupling is left out, which can move the gradients at and beside Sn. In our tests it moved some heavy elements' by next to nothing, and Bi's in Bi₂Se₃ by over half."], "structure": {"cell": {"a": 4.504, "b": 4.608, "c": 11.285}, "sites": [["Sr", "2a", 0, 0, 0], ["Ag", "2a", 0, 0, 0.3906], ["Ag", "2b", 0, 0.5, 0.7369], ["Zn", "2a", 0, 0, 0.6171], ["Sn", "2b", 0, 0.5, 0.2496]], "relaxed_in": "r²SCAN", "starting_structure": "a calculated one from the Alexandria database"}, "values": {"sites": {"Sn": {"isomer_shift_mm_per_s": 1.97, "quadrupole_splitting_mm_per_s": 0.64, "Vzz_1e21_V_per_m2": -7.11, "asymmetry": 0.72, "Vzz_axis": "along c"}}}, "ground_state": {"method": "r²SCAN", "program": "dft", "energy_above_hull_meV_per_atom": 73, "magnetic_order": "none"}, "notes_on_the_results": {"notes": ["By Löwdin's projections, Sn's valence shell holds 1.55 s and 3.46 p electrons, of which the p orbital along the axis of Vzz holds 1.17 electrons, and the two across it 1.14 each on average. These counts move charge from anions to cations, so they compare only between sites with like neighbours, and to about 0.03 electron. In our tests an imbalance of under 0.2 electron followed the gradient poorly. In a few test crystals an s electron was worth about +3.6 mm/s of shift, and a p electron −0.4."]}, "run_times": {"this_property": ["r²SCAN single point with electric field gradients (5 atoms, 3,600 k-points): 27 s on 16 vCPUs (AMD EPYC).", "r²SCAN single point with electric field gradients (5 atoms, 1,600 k-points): 29 s on 4 vCPUs (AMD EPYC).", "r²SCAN single point (5 atoms, 864 k-points): 25 s on 4 vCPUs (AMD EPYC).", "Together these used 11 vCPU-minutes."]}}